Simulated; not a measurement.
{"formula": "VCl2F", "space_group": "C2/m", "property": "relaxed structure and formation energy", "method": {"name": "r²SCAN+U+rVV10 (U = 1 eV on V)", "program": "dft", "known_error": "On oxides and halides with a U in our tests, it missed measured formation enthalpies by 0.03 eV per atom and volumes by 2% on average. Its competing phases and elements may have used any of our builds. Put on one zero, their energies agreed within 0.13 meV per atom in nine of ten, but about one magnetic run in fifty ended in another state."}, "notes": ["A learned potential took the relaxation's first steps, and DFT finished it. No distortion of lower symmetry was looked for, except any that an order of spins or orbitals brings, so the crystal may be unstable against one.", "The hull is built from a list of measured and predicted phases of these elements, in the same method. Most of those were relaxed by a learned potential and then loosely by DFT, which in a few left the potential's cell as it was.", "The energies of the metals with a U, and of O₂, F₂ and Cl₂, each have a shift that is fitted to measured formation enthalpies.", "In our tests on fluorides of Cr and Co, the method favoured the metal's higher valence by about 0.2 eV per metal atom, which bears on the energy above the hull.", "A label such as Cl1 counts that element's sites, in the structure's order.", "The formation energy is relative to V's fitted energy, Cl₂'s fitted energy and F₂'s fitted energy.", "Our list of phases has no other structure of this formula, so none was compared.", "Its gap is called direct or indirect in the zone of the magnetic cell, which is twice as large as the crystal's primitive cell and folds its bands.", "In our tests on five chlorides and bromides, the gap in r²SCAN with a U was up to 1.5 eV too narrow. We have tested no fluoride, whose gap may be several eV too narrow.", "r²SCAN+U+rVV10 can choose the wrong magnetic order, or give one to a crystal that really has none.", "With a U, an order of the d orbitals can distort a crystal far more than it really does."], "caution": "Some of these results are doubtful; see the notes after them.", "structure": {"cell": {"a": 12.128, "b": 3.851, "c": 6.906, "beta": 105.18}, "sites": [["V", "4i", 0.4999, 0, 0.2523], ["Cl", "4i", 0.3581, 0, 0.4272], ["Cl", "4i", 0.3608, 0, 0.9285], ["F", "4i", 0, 0, 0.7471]], "relaxed_in": "r²SCAN+U+rVV10 (U = 1 eV on V)", "before_relaxation": {"source": "a guess, made by putting other elements into another crystal's structure, and relaxing or resizing it with learned potentials", "space_group": "C2/m", "cell": {"a": 14.074, "b": 3.491, "c": 3.862, "beta": 90.96}, "sites": [["V", "2a", 0, 0, 0], ["Cl", "4i", 0.384, 0, 0.9909], ["F", "2c", 0, 0, 0.5]]}}, "values": {"formation_energy_eV_per_atom": -2.069, "energy_above_hull_meV_per_atom": 0, "band_gap_eV": 1.49, "gap_is_direct": false, "least_direct_gap_eV": 1.57, "density_g_per_cm3": 3.01, "volume_Å3_per_atom": 19.45, "magnetic_order": "antiferromagnetic", "kind_of_order_is_decided_in_this_method": true, "net_moment_μB_per_formula_unit": 0.0, "dimensions_of_bonding": 2, "is_polar": false, "nearest_neighbours_Å": {"V–F": 1.93, "V–Cl": 2.35}, "neighbours": {"V": "2 F at 1.93 Å (180° apart) and 4 Cl (2 at 2.35 and 2 at 2.42 Å) [VF₂Cl₄ octahedron, angles 86 to 93°]", "Cl1": "2 V at 2.35 and 2.42 Å (92° apart)", "Cl2": "2 V at 2.35 and 2.42 Å (94° apart)", "F": "2 V at 1.93 Å (180° apart)"}, "shortest_distances_of_other_pairs_Å": {"V–V": 3.42}, "lowest_mixture_of_other_formulas": [{"formula": "VCl3", "space_group": "P-1", "share_of_atoms": 0.667, "formation_energy_eV_per_atom": -1.498, "structure_is_from": "the Materials Project"}, {"formula": "VF3", "space_group": "R-3c", "share_of_atoms": 0.333, "formation_energy_eV_per_atom": -3.189}], "energy_above_that_mixture_meV_per_atom": -7}, "notes_on_the_results": {"notes": ["The crystal's relaxation began in space group C2/m with 4 atoms in the primitive cell, and didn't keep that symmetry.", "Through its 4 Cl and 2 F, V shares edges with 2 V, and corners with 2 V (V–F–V 180°).", "The strongest bonds, judged by their lengths, form layers, and the shortest contact between those is Cl–Cl at 3.60 Å.", "Occupations of the d shells' natural orbitals, out of 1 for each spin, with U = 1 eV on V: V, majority 0.99 × 2, 0.29, 0.21, 0.15 and minority 0.24, 0.18, 0.10, 0.07, 0.06.", "The electrons with a U may settle in several states, and this is the lowest that a search found in this cell. The orbitals with a U have less symmetry than the starting structure, and the atoms were free to follow."]}, "run_times": {"relaxation_and_ground_state": ["The learned potential PET-OMat, first guess at the structure, which DFT may not use (4 atoms): 8 s on 4 vCPUs (AMD EPYC).", "r²SCAN+U+rVV10 single point, 15 runs: from 8 s (4 atoms, 168 k-points, light settings) to 24 s (8 atoms, 120 k-points, spin-polarised, light settings) on 4 vCPUs (Intel Xeon), summing to 4.2 min.", "r²SCAN+U+rVV10 single point, 13 runs (spin-polarised): from 7 s (8 atoms, 84 k-points, light settings) to 17 s (16 atoms, 42 k-points, light settings) on 16 vCPUs (Intel Xeon), summing to 2.5 min.", "r²SCAN+U+rVV10 search for the lowest filling of the orbitals, 3 runs (spin-polarised, light settings): from 36 s (16 atoms, 8 k-points) to 2.1 min (4 atoms, 35 k-points) on 4 vCPUs (Intel Xeon), summing to 3.6 min.", "r²SCAN+U+rVV10 relaxation, 12 runs (spin-polarised): from 9 s (4 atoms, 240 k-points, 5 steps) to 51 s (4 atoms, 216 k-points, 12 steps) on 16 vCPUs (Intel Xeon), summing to 5.7 min.", "r²SCAN+U+rVV10 single point with band energies, 2 runs (16 atoms, 144 k-points, spin-polarised): 33 s (bands at 60 k-points) and 41 s (bands at 154 k-points) on 16 vCPUs (Intel Xeon).", "Together these used 3.1 vCPU-hours."]}}